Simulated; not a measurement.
{"material": "amorphous Nb₀.₅Sc₀.₅O₁.₂₂N₀.₅₂ on GaN", "family": "amorphous insulators on GaN and silicon carbide", "design": {"channel": "GaN", "host": "Sc", "guest": "Nb", "share": 0.5, "nitrogen": 0.3}, "what": "one cell of amorphous Nb₀.₅Sc₀.₅O₁.₂₂N₀.₅₂", "formula": "Nb19Sc19N20O46", "method": "Quenched from the melt with the learned potential PET-MAD, which also gave the vibrations, and relaxed with its cell in r²SCAN (our DFT code). The gap with vibrations is from one snapshot, so its difference from the gap at rest is noisy. A gap is at Γ. It passes over one filled level for every 20 anions, and up to as many empty ones that are spread over fewer than ten atoms. The optical permittivity is from r²SCAN in VASP.", "check_against_measurements": {"summary": "Barriers for holes were compared with 18 photoemission values from three groups, mostly of simple oxides on GaN. A change of insulator within one group's values was 0.63 eV off, against 1.03 eV for predicting no change, but among the metal oxides alone it was hardly better than predicting no change. Barriers for electrons failed the same check (1.6 eV off, no better than no change), and oxynitrides, the interface's own dipole and the other properties are unchecked.", "properties": {"barrier for holes": {"bar": "missed, with an error in a change of 0.63 eV, where 0.5 was allowed and predicting no change gives 1.03", "least_change_taken_as_resolved": "0.65 eV"}}, "failed": {"barrier for electrons": "an error in a change of 1.63 eV, against a bar of 0.50 and 1.60 for predicting no change"}}, "caveats": ["The hybrid's gaps of these glasses can miss those of real films by about 2 eV either way. Silica's is 9.9 eV against a measured 8.9 (Afanas'ev and Stesmans, 2000), and MgO's barriers on GaN are 2.3 eV for holes and 0.1 for electrons, against a measured 1.2 and 2.8 (Supardan and colleagues, 2019)."], "caution": "Some of these results are doubtful; see the notes after them.", "quench_ps": 13.8, "partly_crystallised": false, "gap_ev": {"r2scan": 2.863, "hse06": 3.709, "dielectric_dependent_pbe0": 3.99, "dielectric_dependent_pbe0_with_vibrations": 3.93}, "cations": {"Nb": {"anions_around": 5.263, "median_bond_angstrom": 1.992}, "Sc": {"anions_around": 6.0, "median_bond_angstrom": 2.152}}, "largest_force_left_ev_angstrom": 0.042, "structure_from_learned_potential": {"lattice_angstrom": [[11.239, 0.0, 0.0], [0.0, 11.239, 0.0], [0.0, 0.0, 11.239]], "sites_fractional": [["Nb", 0.4979, 0.3664, 0.0947], ["O", 0.614, 0.5407, 0.9934], ["O", 0.0073, 0.0048, 0.0565], ["Nb", 0.8979, 0.2836, 0.4307], ["Sc", 0.1071, 0.9011, 0.2014], ["N", 0.0737, 0.4816, 0.0484], ["N", 0.2737, 0.1843, 0.9165], ["Sc", 0.4385, 0.5832, 0.9356], ["N", 0.3933, 0.9917, 0.0891], ["O", 0.4475, 0.5194, 0.1512], ["O", 0.6972, 0.9907, 0.6828], ["O", 0.4505, 0.3934, 0.4756], ["O", 0.9669, 0.4407, 0.3597], ["N", 0.1714, 0.9986, 0.5812], ["Sc", 0.7658, 0.3322, 0.6868], ["Nb", 0.8961, 0.8256, 0.3689], ["Sc", 0.2695, 0.1889, 0.2596], ["O", 0.3387, 0.4635, 0.6685], ["Nb", 0.1963, 0.7015, 0.3669], ["Sc", 0.3463, 0.286, 0.7652], ["O", 0.7319, 0.1957, 0.799], ["Nb", 0.8046, 0.5307, 0.296], ["Sc", 0.6448, 0.9486, 0.2485], ["O", 0.1684, 0.3876, 0.8326], ["N", 0.0234, 0.7295, 0.9502], ["O", 0.6932, 0.4938, 0.6699], ["O", 0.329, 0.5987, 0.3819], ["Sc", 0.0628, 0.8461, 0.5897], ["N", 0.8939, 0.2182, 0.2392], ["O", 0.827, 0.9505, 0.2749], ["O", 0.2388, 0.3562, 0.3486], ["O", 0.6959, 0.8241, 0.1178], ["Nb", 0.5652, 0.1344, 0.7189], ["Nb", 0.3625, 0.0493, 0.9102], ["N", 0.2589, 0.2408, 0.5985], ["Sc", 0.9713, 0.5598, 0.5332], ["N", 0.0358, 0.1993, 0.4501], ["N", 0.547, 0.0832, 0.9065], ["Sc", 0.2325, 0.3441, 0.9998], ["Nb", 0.5246, 0.7829, 0.4355], ["O", 0.4579, 0.7364, 0.0298], ["Nb", 0.2698, 0.3853, 0.5168], ["Nb", 0.9366, 0.7217, 0.7893], ["Sc", 0.9931, 0.4069, 0.8935], ["Sc", 0.9702, 0.0468, 0.864], ["O", 0.1304, 0.46, 0.5666], ["Nb", 0.6977, 0.5507, 0.8395], ["N", 0.6515, 0.2869, 0.0571], ["N", 0.7806, 0.6917, 0.8467], ["Sc", 0.1809, 0.5453, 0.7328], ["Sc", 0.5215, 0.2246, 0.4253], ["Nb", 0.693, 0.1339, 0.9559], ["Sc", 0.3567, 0.0353, 0.5541], ["N", 0.1122, 0.6195, 0.2476], ["O", 0.7504, 0.362, 0.3393], ["O", 0.8119, 0.0043, 0.9219], ["O", 0.5282, 0.5897, 0.7851], ["N", 0.7283, 0.0764, 0.1232], ["N", 0.0585, 0.8432, 0.3831], ["O", 0.1291, 0.6759, 0.5195], ["O", 0.1426, 0.7372, 0.7367], ["O", 0.1348, 0.0752, 0.2302], ["N", 0.507, 0.8015, 0.2647], ["O", 0.0007, 0.1579, 0.7285], ["N", 0.5384, 0.2971, 0.6949], ["O", 0.8119, 0.4195, 0.849], ["O", 0.0018, 0.5502, 0.77], ["Sc", 0.4818, 0.5106, 0.3369], ["N", 0.3982, 0.0906, 0.7338], ["O", 0.64, 0.5783, 0.2774], ["Sc", 0.1057, 0.4342, 0.2478], ["O", 0.9771, 0.8917, 0.7662], ["O", 0.5394, 0.3317, 0.2633], ["O", 0.2124, 0.8043, 0.0744], ["O", 0.8905, 0.3921, 0.5688], ["O", 0.1391, 0.2816, 0.1512], ["O", 0.4031, 0.4006, 0.9423], ["O", 0.3729, 0.137, 0.3938], ["O", 0.2509, 0.9217, 0.8695], ["O", 0.6337, 0.1214, 0.328], ["O", 0.9253, 0.7133, 0.619], ["O", 0.2665, 0.8407, 0.2858], ["Nb", 0.7352, 0.0112, 0.5313], ["Nb", 0.0117, 0.166, 0.1313], ["O", 0.5377, 0.6215, 0.4922], ["N", 0.6627, 0.8821, 0.4357], ["O", 0.7786, 0.188, 0.5259], ["N", 0.8603, 0.6551, 0.3959], ["Nb", 0.7127, 0.2236, 0.2104], ["O", 0.9554, 0.7978, 0.179], ["Nb", 0.1852, 0.769, 0.9015], ["Nb", 0.3774, 0.8405, 0.1433], ["Sc", 0.6075, 0.6771, 0.1283], ["Nb", 0.005, 0.6311, 0.1008], ["N", 0.8505, 0.5674, 0.1411], ["O", 0.8876, 0.936, 0.5191], ["O", 0.2689, 0.6227, 0.8889], ["O", 0.9784, 0.2268, 0.9745], ["Nb", 0.1054, 0.1483, 0.5977], ["O", 0.5487, 0.0895, 0.5457], ["O", 0.3653, 0.2691, 0.1253], ["Sc", 0.8407, 0.9176, 0.0849], ["Sc", 0.5188, 0.4943, 0.6283], ["O", 0.4079, 0.8659, 0.5148]]}, "structure_after_r2scan": {"lattice_angstrom": [[11.568, 0.204, 0.146], [0.204, 10.887, 0.029], [0.146, 0.029, 11.224]], "sites_fractional": [["Nb", 0.503, 0.3804, 0.0883], ["O", 0.6111, 0.5403, 0.9864], ["O", 0.0056, 0.0026, 0.0546], ["Nb", 0.896, 0.278, 0.4239], ["Sc", 0.1098, 0.8908, 0.2084], ["N", 0.091, 0.4839, 0.0493], ["N", 0.2777, 0.1971, 0.923], ["Sc", 0.4434, 0.6032, 0.9141], ["N", 0.3636, 0.0024, 0.1073], ["O", 0.4633, 0.5319, 0.1645], ["O", 0.684, 0.9988, 0.6771], ["O", 0.4591, 0.3791, 0.4747], ["O", 0.9659, 0.4338, 0.3527], ["N", 0.1603, 0.011, 0.5949], ["Sc", 0.8134, 0.3049, 0.6967], ["Nb", 0.9013, 0.8241, 0.3744], ["Sc", 0.2856, 0.1541, 0.2255], ["O", 0.3356, 0.4758, 0.6531], ["Nb", 0.1999, 0.6906, 0.3779], ["Sc", 0.3256, 0.2874, 0.7582], ["O", 0.7064, 0.1987, 0.7985], ["Nb", 0.8097, 0.5313, 0.2929], ["Sc", 0.6448, 0.9402, 0.2545], ["O", 0.1795, 0.3992, 0.8282], ["N", 0.0149, 0.7327, 0.9532], ["O", 0.6935, 0.4475, 0.6799], ["O", 0.3308, 0.5797, 0.3941], ["Sc", 0.0609, 0.8527, 0.5931], ["N", 0.8908, 0.2134, 0.2265], ["O", 0.8199, 0.9433, 0.2783], ["O", 0.2485, 0.3493, 0.343], ["O", 0.7029, 0.8175, 0.1203], ["Nb", 0.5476, 0.1365, 0.7263], ["Nb", 0.3543, 0.0522, 0.9115], ["N", 0.2603, 0.237, 0.587], ["Sc", 0.9756, 0.5564, 0.531], ["N", 0.0346, 0.1922, 0.444], ["N", 0.5324, 0.0843, 0.9172], ["Sc", 0.2433, 0.3641, 0.0044], ["Nb", 0.5169, 0.7806, 0.4388], ["O", 0.4597, 0.7498, 0.0253], ["Nb", 0.2776, 0.3904, 0.5033], ["Nb", 0.9343, 0.7244, 0.7881], ["Sc", 0.0103, 0.4105, 0.8916], ["Sc", 0.9667, 0.0567, 0.8637], ["O", 0.1318, 0.4538, 0.5526], ["Nb", 0.7044, 0.5329, 0.8348], ["N", 0.6562, 0.2943, 0.0531], ["N", 0.782, 0.6777, 0.8313], ["Sc", 0.1853, 0.5653, 0.7153], ["Sc", 0.5074, 0.2101, 0.4053], ["Nb", 0.6765, 0.1348, 0.9586], ["Sc", 0.345, 0.0399, 0.5561], ["N", 0.115, 0.6134, 0.2618], ["O", 0.7538, 0.3652, 0.3388], ["O", 0.8143, 0.0185, 0.9301], ["O", 0.542, 0.5914, 0.7723], ["N", 0.7071, 0.0721, 0.126], ["N", 0.0605, 0.8399, 0.3922], ["O", 0.1425, 0.6752, 0.5385], ["O", 0.1343, 0.7542, 0.7417], ["O", 0.1317, 0.0674, 0.2283], ["N", 0.5022, 0.8031, 0.2652], ["O", 0.9805, 0.1896, 0.7261], ["N", 0.5006, 0.2984, 0.7175], ["O", 0.8341, 0.412, 0.8503], ["O", 0.0098, 0.5536, 0.7606], ["Sc", 0.497, 0.506, 0.343], ["N", 0.3882, 0.0735, 0.739], ["O", 0.6507, 0.5828, 0.2752], ["Sc", 0.1122, 0.422, 0.2544], ["O", 0.9629, 0.9014, 0.7645], ["O", 0.5522, 0.3247, 0.2582], ["O", 0.2145, 0.7887, 0.0793], ["O", 0.8993, 0.3922, 0.5616], ["O", 0.15, 0.2741, 0.1461], ["O", 0.405, 0.4258, 0.9496], ["O", 0.3711, 0.1139, 0.3748], ["O", 0.2209, 0.9407, 0.889], ["O", 0.6532, 0.1168, 0.3471], ["O", 0.9313, 0.7197, 0.616], ["O", 0.266, 0.8276, 0.2917], ["Nb", 0.7207, 0.0173, 0.5235], ["Nb", 0.0199, 0.164, 0.1264], ["O", 0.541, 0.6129, 0.4912], ["N", 0.6476, 0.8788, 0.4421], ["O", 0.7867, 0.1907, 0.5325], ["N", 0.8629, 0.6527, 0.3989], ["Nb", 0.7124, 0.2248, 0.2094], ["O", 0.9613, 0.7996, 0.1877], ["Nb", 0.1741, 0.7781, 0.9075], ["Nb", 0.373, 0.8395, 0.1489], ["Sc", 0.6044, 0.6768, 0.125], ["Nb", 0.0116, 0.6302, 0.1068], ["N", 0.8641, 0.5635, 0.1377], ["O", 0.871, 0.9383, 0.5136], ["O", 0.2759, 0.6402, 0.8722], ["O", 0.9963, 0.2303, 0.9691], ["Nb", 0.1005, 0.1683, 0.5958], ["O", 0.5336, 0.105, 0.5498], ["O", 0.3749, 0.2852, 0.1263], ["Sc", 0.8411, 0.9193, 0.0912], ["Sc", 0.5224, 0.476, 0.6327], ["O", 0.3972, 0.862, 0.5193]]}, "notes_on_the_results": {"known_limit": "Against 12 measured cases on GaN and SiC, ten of this method's conduction edges were within about 0.8 eV, as often high as low. MgO's was about 3 eV too low, and that of an oxide of Al and Ti 1.5 eV too high. So a change in the barrier for electrons between insulators was no better than predicting none. "}, "run_times": ["r²SCAN and HSE06 on the channel's crystal in our DFT code (4 atoms): 11 s on 16 vCPUs (Intel Xeon).", "melt, quench and vibrations of the glass with PET-MAD, 6 runs (104 atoms): 2,026 to 2,110 s each on 4 vCPUs (AMD EPYC).", "r²SCAN relaxation of the glass in our DFT code, 6 runs (104 atoms): 178 to 397 s each on 16 vCPUs (AMD EPYC, Intel Xeon).", "levels of the glass in our DFT code, once with HSE06 and twice with dielectric-dependent PBE0, 6 runs (104 atoms): 234 to 403 s each on 16 vCPUs (AMD EPYC, Intel Xeon).", "melt and quench of the insulator on the channel with PET-MAD, 10 runs (291 atoms): 826 to 1,740 s each on 16 vCPUs (AMD EPYC, Intel Xeon).", "r²SCAN relaxation of the stack in our DFT code, 10 runs (381 atoms): 379 to 736 s each on 16 vCPUs (AMD EPYC, Intel Xeon)."]}